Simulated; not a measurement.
{"formula": "BaMg2Sb2", "space_group": "I4/mmm", "property": "phonon spectrum", "method": {"name": "harmonic phonons by finite displacements in r²SCAN+rVV10", "program": "The DFT code for the forces and phonopy 4.13 for the interpolation, with our own scripts for the force constants and sums", "known_error": "In our tests of r²SCAN on insulators without moments, the highest optical frequency at Γ, without any longitudinal shift, was typically 1.3% from the measured one (91 crystals) and the entropy at 298 K 1.2% (62), with nine in ten within about 6 and 4%, but one soft polar mode was 30% too low."}, "notes": ["The force constants are from frozen waves at 4 distinct wavevectors, on a superlattice that is at least 9 Å across.", "The LO–TO splitting is from Born charges and ε∞ found by perturbation theory with r²SCAN.", "The optical frequencies at Γ are without the shift of the longitudinal modes.", "On a superlattice under 10 Å across the displacements may be off by 5% or more, since it has few of the long waves on which they rest.", "The sums over the modes are given whether or not the crystal survives to each temperature, and leave out anharmonicity and thermal expansion.", "An instability between the calculated wavevectors could be missed, as could a weak one to a uniform strain.", "The Debye temperature is that of a Debye spectrum with the same mean frequency, and can lie far from the usual one, which rests on the sound waves.", "The dispersion's lines are in the reciprocal axes of the conventional cell, and run from Γ up to the wave that doubles the primitive cell. A point with * is interpolated, which is least sure for the lowest branches, and can make a real mode imaginary. At ζ = 0 the longitudinal modes have their shift for that direction. On a superlattice under 10 Å across, a low mode with * can be off by half or more, as one was in our test of HfVGe.", "Wavevectors q are in the reciprocal axes of the conventional cell.", "The values leave out spin–orbit coupling.", "The remaining notes are on the crystal's structure and ground state.", "Without spin–orbit coupling, a narrow gap in r²SCAN+rVV10 of a compound of Sb, Te, Hg or Tl can be too wide as well as too narrow."], "structure": {"cell": {"a": 4.55, "c": 14.722}, "sites": [["Ba", "2a", 0, 0, 0], ["Mg", "4d", 0, 0.5, 0.25], ["Sb", "4e", 0, 0, 0.3685]], "relaxed_in": "r²SCAN+rVV10", "starting_structure": "a calculated one from the Open Quantum Materials Database"}, "values": {"has_imaginary_modes": false, "highest_frequency_cm-1": 309, "optical_frequencies_at_gamma_cm-1": [56, 56, 68, 95, 95, 126, 199, 202, 202, 264, 264, 271], "highest_longitudinal_frequency_at_gamma_cm-1": 276, "frequencies_at_zone_boundary_cm-1": {"q = (0, 0, 1)": [28, 28, 41, 41, 74, 78, 97, 97, 122, 199, 202, 202, 264, 264, 279], "q = (1/2, 0, 1/2)": [42, 48, 63, 67, 72, 76, 85, 119, 123, 216, 217, 236, 236, 257, 264], "q = (1/2, 1/2, 0)": [48, 66, 68, 70, 72, 92, 105, 122, 123, 178, 178, 213, 213, 295, 309]}, "dispersion_cm-1": {"(ζ, 0, 0)": {"ζ = 0": [0, 0, 0, 56, 68, 75, 95, 95, 126, 199, 203, 236, 264, 264, 271], "ζ = 1/4*": [33, 34, 59, 60, 62, 78, 89, 107, 126, 197, 214, 247, 247, 255, 269], "ζ = 1/2*": [42, 47, 62, 67, 72, 77, 86, 117, 124, 215, 218, 234, 238, 258, 263], "ζ = 3/4*": [42, 47, 47, 52, 68, 81, 91, 115, 117, 194, 212, 234, 250, 258, 274], "ζ = 1": [28, 28, 41, 41, 74, 78, 97, 97, 122, 199, 202, 202, 264, 264, 279]}, "(ζ, ζ, 0)": {"ζ = 0": [0, 0, 0, 56, 68, 75, 95, 95, 126, 199, 203, 236, 264, 264, 271], "ζ = 1/8*": [23, 28, 46, 58, 65, 78, 97, 98, 126, 185, 214, 245, 254, 258, 273], "ζ = 1/4*": [43, 51, 58, 64, 68, 90, 98, 107, 125, 176, 219, 226, 240, 271, 282], "ζ = 3/8*": [48, 61, 64, 70, 70, 95, 102, 117, 123, 176, 194, 216, 221, 291, 298], "ζ = 1/2": [48, 66, 68, 70, 72, 92, 105, 122, 123, 178, 178, 213, 213, 295, 309]}, "(0, 0, ζ)": {"ζ = 0": [0, 0, 0, 56, 56, 95, 95, 102, 126, 199, 203, 203, 264, 264, 276], "ζ = 1/4*": [8, 8, 22, 54, 54, 95, 95, 101, 125, 199, 202, 202, 264, 264, 276], "ζ = 1/2*": [16, 16, 42, 50, 50, 96, 96, 96, 124, 199, 202, 202, 264, 264, 278], "ζ = 3/4*": [24, 24, 45, 45, 61, 88, 96, 96, 122, 199, 202, 202, 264, 264, 279], "ζ = 1": [28, 28, 41, 41, 74, 78, 97, 97, 122, 199, 202, 202, 264, 264, 279]}}, "density_of_states": {"bin_width_cm-1": 20, "percent_of_modes": [0, 3, 16, 17, 9, 10, 5, 0, 2, 5, 8, 8, 6, 7, 4, 1]}, "mean_frequency_cm-1": 141, "mean_frequency_by_element_cm-1": {"Ba": 59, "Mg": 224, "Sb": 98}, "debye_temperature_of_the_mean_frequency_K": 270, "widest_gap_cm-1": 49, "branch_groups": [{"branches": 9, "range_cm-1": [0, 126], "kinetic_energy_percent": {"Sb": 62, "Ba": 33}}, {"branches": 6, "range_cm-1": [175, 309], "kinetic_energy_percent": {"Mg": 93}}], "zero_point_energy_meV_per_atom": 26.1, "vibrational_free_energy_meV_per_atom": {"50 K": 25, "100 K": 19, "200 K": -7, "298 K": -43, "600 K": -199, "1000 K": -464}, "vibrational_entropy_J_per_K_mol_atoms": {"50 K": 7.1, "100 K": 16.9, "200 K": 31.0, "298 K": 40.2, "600 K": 57.2, "1000 K": 69.8}, "isochoric_heat_capacity_J_per_K_mol_atoms": {"50 K": 10.7, "100 K": 17.6, "200 K": 22.4, "298 K": 23.7, "600 K": 24.6, "1000 K": 24.8}, "isochoric_specific_heat_at_298_K_J_per_g_K": 0.276, "mean_on_site_force_constant_N_per_m": {"Ba": 31, "Mg": 76, "Sb": 85}, "rms_displacement_along_one_axis_at_298_K_Å": {"Ba": 0.14, "Mg": 0.116, "Sb": 0.11}, "rms_displacement_along_one_axis_at_0_K_Å": {"Ba": 0.048, "Mg": 0.06, "Sb": 0.042}, "rms_displacement_by_axis_at_298_K_Å": {"Ba": {"c": 0.15, "perpendicular to c": 0.135}, "Mg": {"c": 0.129, "perpendicular to c": 0.109}, "Sb": {"c": 0.105, "perpendicular to c": 0.112}}}, "ground_state": {"method": "r²SCAN+rVV10", "program": "dft", "energy_above_hull_meV_per_atom": 37, "magnetic_order": "none"}, "notes_on_the_results": {"notes": ["The zone's boundary is listed only where a wave doubles the cell. The softest mode there has 83% of its kinetic energy on Sb and 17% on Mg, and moves the atoms mostly perpendicular to c.", "The remaining notes are on the crystal's structure and ground state.", "The crystal lies 37 meV per atom above another structure of this formula, a measured one (COD 7221202) in space group P-3m1."]}, "run_times": {"this_property": ["r²SCAN+rVV10 single point (5 atoms, 512 k-points): 18 s on 4 vCPUs (Intel Xeon).", "r²SCAN+rVV10 single point, 17 runs: from 7 s (5 atoms, 512 k-points) to 56 s (10 atoms, 256 k-points) on 16 vCPUs, summing to 7.0 min.", "r²SCAN DFPT permittivity and Born charges with their ground state (5 atoms, 147 k-points, 1,176-point k-mesh for the density and further k-points of its own for the field's response): 2.6 min on 4 vCPUs (Intel Xeon).", "phonopy, phonon spectrum and thermal properties from given force constants (5 atoms): 2 s on 4 vCPUs (Intel Xeon).", "phonopy, phonon density of states from given force constants (5 atoms): 2 s on 4 vCPUs (Intel Xeon).", "phonopy, phonon dispersion from given force constants (5 atoms): 1 s on 4 vCPUs (Intel Xeon).", "Together these used 2.1 vCPU-hours."]}}